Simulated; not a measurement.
{"formula": "La6SiSe3S2", "space_group": "C2/m", "property": "electric field gradients and quadrupole couplings", "method": {"name": "r²SCAN+rVV10", "program": "dft", "known_error": "In our tests on 74 crystals, 83 quadrupole couplings of various elements lay typically 10% from the measured ones, and within 25% four times in five, though small ones can be far off."}, "notes": ["The gradients are for atoms at rest. Vzz is the tensor's principal value of largest size. A coupling is the size of eQVzz/h, for the isotope's tabulated quadrupole moment Q (Stone, IAEA, INDC(NDS)-0833, 2021). A site's number counts its element's sites in the structure's order."], "caution": "Some of these results are doubtful; see the notes after them.", "structure": {"cell": {"a": 18.692, "b": 4.268, "c": 8.563, "beta": 104.11}, "sites": [["La", "4i", 0.1633, 0, 0.0901], ["La", "4i", 0.1697, 0, 0.5742], ["La", "4i", 0.4968, 0, 0.7561], ["Si", "2a", 0, 0, 0], ["Se", "2c", 0, 0, 0.5], ["Se", "4i", 0.3333, 0, 0.1693], ["S", "4i", 0.332, 0, 0.6654]], "relaxed_in": "r²SCAN+rVV10", "starting_structure": "a calculated one from the Alexandria database"}, "values": {"sites": {"La1": {"Vzz_1e21_V_per_m2": -7.14, "asymmetry": 0.05, "Vzz_axis": "along its bonds to Se and Si", "isotope": "139La", "quadrupole_coupling_size_MHz": 35.6, "highest_NQR_line_MHz": 7.62}, "La2": {"Vzz_1e21_V_per_m2": 0.51, "asymmetry": 0.65, "Vzz_axis": "at 50° to its shortest bond (to S)", "isotope": "139La", "quadrupole_coupling_size_MHz": 2.55, "highest_NQR_line_MHz": 0.521}, "La3": {"Vzz_1e21_V_per_m2": 7.12, "asymmetry": 0.16, "Vzz_axis": "along its bonds to S and Se", "isotope": "139La", "quadrupole_coupling_size_MHz": 35.5, "highest_NQR_line_MHz": 7.58}, "Si": {"Vzz_1e21_V_per_m2": 0.25, "asymmetry": 0.39}, "Se1": {"Vzz_1e21_V_per_m2": -2.04, "asymmetry": 0.55}, "Se2": {"Vzz_1e21_V_per_m2": -0.97, "asymmetry": 0.53}, "S": {"Vzz_1e21_V_per_m2": -0.48, "asymmetry": 0.35, "isotope": "33S", "quadrupole_coupling_size_MHz": 0.804, "highest_NQR_line_MHz": 0.41}}}, "ground_state": {"method": "r²SCAN+rVV10", "program": "dft", "energy_above_hull_meV_per_atom": 18, "magnetic_order": "none"}, "notes_on_the_results": {"notes": ["At La2, a coarser mesh of k-points changes the gradient by 22%.", "At Si, Se1, Se2 and S, a coarser mesh of k-points may change the gradient by up to a quarter, or by 0.04 × 10²¹ V/m² where it is small."]}, "run_times": {"this_property": ["r²SCAN+rVV10 single point with electric field gradients, 2 runs (12 atoms): 21 s (288 k-points) and 30 s (600 k-points) on 16 vCPUs (AMD EPYC)."]}}